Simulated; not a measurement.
{"formula": "Cr3MnPd12", "space_group": "P4/mmm", "property": "relaxed structure and formation energy", "method": {"name": "r²SCAN", "program": "dft", "known_error": "On magnetic metals in our tests, it missed measured formation enthalpies by 0.08 eV per atom and volumes by 2% on average. Its competing phases and elements may have used any of our builds. Put on one zero, their energies agreed within 0.13 meV per atom in nine of ten, but about one magnetic run in fifty ended in another state."}, "notes": ["A learned potential took the relaxation's first steps, and DFT finished it. No distortion of lower symmetry was looked for, except any that an order of spins or orbitals brings, so the crystal may be unstable against one.", "The hull is built from a list of measured and predicted phases of these elements, in the same method. Most of those were relaxed by a learned potential and then loosely by DFT, which in a few left the potential's cell as it was.", "In our tests the cohesive energies of 22 transition metals missed by 0.4 eV per atom on average, and a compound carries its elements' errors in proportion.", "The states at the Fermi level are averaged over about 0.1 eV.", "A label such as Cr1 counts that element's sites, in the structure's order.", "Our list of phases has no other structure of this formula, so none was compared.", "r²SCAN puts the magnetic metals Cr, Fe and Co too low in energy beside many of their compounds, so one that has been made can seem unstable, most of all where that element is among its competing phases. In our tests, the formation energies of CoSb, Co₂P, Zr₂Co, HfCo₂, FeGe, FeSi and Cr₃Si lay about 0.1 to 0.2 eV per atom above measured ones, but those of Pt's alloys with Cr or Fe (CrPt₃, FePt, FePt₃ and Fe₃Pt) lay about as far below.", "r²SCAN can give a metal moments that are too large, or that the real one lacks, and can choose the wrong order."], "values": {"formation_energy_eV_per_atom": -0.207, "energy_above_hull_meV_per_atom": 5, "cohesive_energy_eV_per_atom": 4.14, "band_gap_eV": 0.0, "states_at_fermi_level_per_eV_per_atom": 1.26, "unenhanced_sommerfeld_coefficient_mJ_per_K2_per_mol_of_atoms": 2.97, "density_g_per_cm3": 10.43, "volume_Å3_per_atom": 14.81, "magnetic_order": "antiferromagnetic", "kind_of_order_is_decided_in_this_method": true, "net_moment_μB_per_formula_unit": 0.0, "dimensions_of_bonding": 3, "is_polar": false, "nearest_neighbours_Å": {"Cr–Pd": 2.75, "Pd–Pd": 2.75, "Mn–Pd": 2.76}, "neighbours": {"Cr1 and Cr2": "12 Pd at 2.75 to 2.76 Å [cuboctahedron]", "Mn": "12 Pd at 2.76 Å [cuboctahedron]", "Pd1, Pd3 and Pd4": "8 Pd at 2.75 to 2.76 Å and 4 Cr at 2.75 to 2.76 Å [cuboctahedron]", "Pd2": "4 Mn at 2.76 Å and 8 Pd at 2.76 Å [cuboctahedron]", "Pd5": "8 Pd (2 at 2.75 and 6 at 2.76 Å), 2 Cr at 2.75 Å and 2 Mn at 2.76 Å [cuboctahedron]"}, "shortest_distances_of_other_pairs_Å": {"Cr–Cr": 3.89, "Mn–Mn": 3.9, "Cr–Mn": 3.9}, "lowest_mixture_of_other_formulas": [{"formula": "CrPd3", "space_group": "Pm-3m", "share_of_atoms": 0.75, "formation_energy_eV_per_atom": -0.161, "structure_is_from": "the Materials Project"}, {"formula": "MnPd3", "space_group": "I4/mmm", "share_of_atoms": 0.25, "formation_energy_eV_per_atom": -0.364, "structure_is_from": "the Materials Project"}], "energy_above_that_mixture_meV_per_atom": 5}, "structure": {"cell": {"a": 3.899, "c": 15.581}, "sites": [["Cr", "1a", 0, 0, 0], ["Cr", "2g", 0, 0, 0.2496], ["Mn", "1b", 0, 0, 0.5], ["Pd", "1c", 0.5, 0.5, 0], ["Pd", "1d", 0.5, 0.5, 0.5], ["Pd", "2h", 0.5, 0.5, 0.2496], ["Pd", "4i", 0, 0.5, 0.1249], ["Pd", "4i", 0, 0.5, 0.3745]], "relaxed_in": "r²SCAN", "before_relaxation": {"source": "a calculated one from the Alexandria database", "space_group": "P4/mmm", "cell": {"a": 3.917, "c": 15.577}, "sites": [["Cr", "1a", 0, 0, 0], ["Cr", "2g", 0, 0, 0.2493], ["Mn", "1b", 0, 0, 0.5], ["Pd", "1c", 0.5, 0.5, 0], ["Pd", "1d", 0.5, 0.5, 0.5], ["Pd", "2h", 0.5, 0.5, 0.2494], ["Pd", "4i", 0, 0.5, 0.125], ["Pd", "4i", 0, 0.5, 0.3736]]}}, "notes_on_the_results": {"notes": ["The formation energy is relative to antiferromagnetic bcc Cr, antiferromagnetic δ-Mn (lower in r²SCAN than its usual form) and fcc Pd (ferromagnetic in r²SCAN, unlike the real metal; the moments lower that metal by about 10 meV per Pd atom)."]}, "run_times": {"relaxation_and_ground_state": ["The learned potential PET-OMat, first guess at the structure, which DFT may not use (16 atoms): 7 s on 4 vCPUs (AMD EPYC).", "r²SCAN single point, 2 runs (16 atoms, spin-polarised): 26 s (36 k-points) and 50 s (200 k-points, light settings) on 4 vCPUs (Intel Xeon).", "r²SCAN single point, 16 runs (spin-polarised): from 12 s (16 atoms, 243 k-points, light settings) to 95 s (32 atoms, 324 k-points) on 16 vCPUs, summing to 9.6 min.", "r²SCAN relaxation, 3 runs (spin-polarised): from 17 s (16 atoms, 196 k-points, 5 steps) to 83 s (32 atoms, 324 k-points, 5 steps) on 16 vCPUs (Intel Xeon), summing to 2.9 min.", "r²SCAN single point with band energies (32 atoms, 324 k-points, bands at 69 k-points, spin-polarised): 2.3 min on 16 vCPUs (Intel Xeon).", "Together these used 4.0 vCPU-hours."]}}